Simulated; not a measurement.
{"series": "HCOOH* + Cl* → HCOO* + HCl* on Ru(0001)", "what_changes": "the layer that covers the face", "about": "These values are gathered from the members' own records, and the series may have further members that aren't given here. A pair of members is compared in the methods that have both. The methods disagree on it if two put it in opposite orders, each by more than any stated margin, and it's otherwise too close to tell if one is within that margin. Signs are counted likewise. A percentage is null where the mean size is within the margin. Agreement between methods doesn't show that they're right.", "quantities": [{"quantity": "the top above the reactants, in eV", "methods_and_checks": ["Plane-wave PAW DFT. rev-vdW-DF2 made the structures and vibrations, from starts that learned potentials proposed, and r²SCAN+rVV10, optB88-vdW and RPBE are single points on those structures. optB88-vdW is close kin to rev-vdW-DF2, so their agreement shows little. RPBE has no dispersion, so it binds large fragments too weakly, to the slab and to each other. A star marks what is adsorbed. Energies are electronic, with no zero-point energy unless they say so. PET-MAD ran with D3 dispersion. A covered cell keeps its whole layer, and no barrier to getting through that is counted. Against 15 barriers of small molecules on Ru, Rh, Ir and NiAl, derived from measurements (three are those of functionals that match molecular beams, one of them RPBE), the mean absolute error was 0.41 eV (46% of the mean size) in rev-vdW-DF2, 0.50 (55%) in r²SCAN+rVV10, 0.35 (39%) in optB88-vdW and 0.16 (18%) in RPBE. On average rev-vdW-DF2 put the 7 from the gas 0.56 eV (77%) too low, the 5 splittings on the surface 0.29 eV (31%) too low and the 3 recombinations 0.28 eV (22%) too high. In rev-vdW-DF2, 29 differences between them of over 0.2 eV (0.87 on average) were 58% off, and 86% had the right sign. So rev-vdW-DF2 missed our pass mark (0.2 eV and 25%, with differences under 50% off and 85% right in sign). RPBE met it. Trends between faces are barely tested. No measured case had a halogen, a precursor or a large ligand, or was on Mo or a silicide. That check is of clean faces. Among spectators only two values were checked, water's binding among O on Ru and CO's barrier to burning among O on Rh (with 0.44 of a layer, against the measured 0.5), and the mean absolute error was 0.18 eV (20% of the mean size) in rev-vdW-DF2, 0.33 (37%) in r²SCAN+rVV10, 0.18 (21%) in optB88-vdW and 0.27 (30%) in RPBE. These are too few for a pass."], "members": [{"member": "none", "rev-vdW-DF2": 0.95, "r²SCAN+rVV10": 0.93, "optB88-vdW": 0.89, "RPBE": 1.08}, {"member": "Cl*, 6 in the cell, or 5.9 a nm²", "note": "The saddle's mode hardly changes the reacting O–H or H–Cl distance, so it's mainly another motion, such as a turn, a slide or an approach to the slab.", "rev-vdW-DF2": 0.88, "r²SCAN+rVV10": 0.89, "optB88-vdW": 0.87, "RPBE": 1.01}], "agreement": {"margin": 0.05, "all methods but RPBE": {"on_each_member's_sign": {"agree": 2, "disagree": 0}, "on_each_pair's_order": {"agree": 0, "disagree": 0, "too_close_to_tell": 1}}, "all methods": {"on_each_member's_sign": {"agree": 2, "disagree": 0}, "on_each_pair's_order": {"agree": 0, "disagree": 0, "too_close_to_tell": 1}}, "r²SCAN+rVV10 against rev-vdW-DF2": {"on_each_member's_sign": {"agree": 2, "disagree": 0}, "on_each_pair's_order": {"agree": 0, "disagree": 0, "too_close_to_tell": 1}, "mean_difference": -0.005, "mean_absolute_difference_as_percent_of_the_mean_size": 1.6, "mean_absolute_difference_in_changes_between_members_as_percent_of_their_mean_size": 42.9}, "optB88-vdW against rev-vdW-DF2": {"on_each_member's_sign": {"agree": 2, "disagree": 0}, "on_each_pair's_order": {"agree": 0, "disagree": 0, "too_close_to_tell": 1}, "mean_difference": -0.035, "mean_absolute_difference_as_percent_of_the_mean_size": 3.8, "mean_absolute_difference_in_changes_between_members_as_percent_of_their_mean_size": 71.4}, "RPBE against rev-vdW-DF2": {"on_each_member's_sign": {"agree": 2, "disagree": 0}, "on_each_pair's_order": {"agree": 1, "disagree": 0}, "mean_difference": 0.13, "mean_absolute_difference_as_percent_of_the_mean_size": 14.2, "mean_absolute_difference_in_changes_between_members_as_percent_of_their_mean_size": 0.0}}}]}